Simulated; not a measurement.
{"formula": "Cr(SeO3)F", "space_group": "P-1", "property": "altermagnetism and spin splitting", "method": {"name": "r²SCAN+U (U = 1 eV on Cr)", "program": "dft", "known_error": "Its classing of a given order agreed with a second analysis for all 137 antiferromagnets in our tests, so it is as sure as the calculated order and structure."}, "notes": ["The remaining notes are on the crystal's structure and ground state.", "In our tests on oxides, the gap in r²SCAN with a U missed measured ones by 0.5 eV on average, and was about as often too wide as too narrow.", "r²SCAN+U can choose the wrong magnetic order, or give one to a crystal that really has none."], "values": {"is_altermagnet": false, "largest_spin_moment_within_a_sphere_μB": 2.4}, "structure": {"cell": {"a": 3.886, "b": 6.267, "c": 6.313, "alpha": 101.98, "beta": 89.93, "gamma": 101.75}, "sites": [["Cr", "2i", 0.0721, 0.2163, 0.1795], ["Se", "2i", 0.205, 0.7778, 0.3295], ["O", "2i", 0.0389, 0.1181, 0.8541], ["O", "2i", 0.1214, 0.2691, 0.4952], ["O", "2i", 0.2135, 0.5297, 0.1779], ["F", "2i", 0.4273, 0.7944, 0.8167]], "relaxed_in": "r²SCAN+U (U = 1 eV on Cr)", "starting_structure": "a calculated one from the Open Quantum Materials Database"}, "ground_state": {"method": "r²SCAN+U", "program": "dft", "energy_above_hull_meV_per_atom": 0, "magnetic_order": "antiferromagnetic"}, "notes_on_the_results": {"notes": ["In the calculated order, spins are parallel out to 3.10 Å, and opposed in all of the Cr–Cr pairs at 3.89 Å and in all at 4.72 Å. The real crystal's pattern can be another.", "It isn't an altermagnet, since a translation takes one spin's atoms to the other's, which makes the two spins' bands the same at every k-point. None of the orders that were searched is one."]}}